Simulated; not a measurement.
{"material": "P6₃/mmc Tl(10-11) on I4/mcm Co₂B(101)", "family": "joints between two conductors", "design": {"substrate": "Co2B", "film": "Tl", "fit": 1}, "method": "One abrupt interface between two stoichiometric slabs in vacuum, at 0 K, with the film strained to the substrate. Indices are on the axes of each space group's standard setting. Each crystal was relaxed beforehand in r²SCAN+rVV10 in VASP. The learned potential PET-MAD ranked its faces and endings, and with D3 chose the arrangement, and but for magnetic metals and some other magnets set the film's thinning and inner displacements and each slab's far face, which DFT holds as they are. r²SCAN+rVV10 in our DFT code (PAW, 480 eV, dipole correction) relaxed up to 6 Å on each side of the interface, and the same atoms of each slab alone, for up to three pairs of endings. The values are those of the pair with the highest work of separation less the cost of its two cuts, which is the potential's less what the bare slabs gain in DFT.", "check_against_measurements": {"summary": "The works were compared with published values for 30 pairs. The 6 pairs of solid elements, whose values rest on estimated surface energies, were 0.27 J/m² off (root mean square), but the 24 of a metal on a carbide, nitride or boride, mostly measured as liquid drops and then raised by 28% (the median by which the solid metals' calculated surface energies exceed their liquids' measured surface tensions), were 1.3 J/m² too high on average, and their differences hardly beat predicting none (1.15 against 1.26 J/m²). The work functions of 41 faces, nearly all of elements, were 0.31 eV off, and 0.11 eV too low on average. Works between other compounds, and the distance, are unchecked. About a fifth of the library was added after this comparison: most of its magnets, ordered alloys and semimetals, every crystal of over 24 atoms, and those with Pr, Nd or a noble gas.", "properties": {"work of separation": {"bar": "missed, with an error in a change of 1.18 J/m², against a bar of 0.45 and 1.44 for predicting no change", "least_change_taken_as_resolved": "1.45 J/m²"}, "contact potential": {"bar": "missed, with an error in a change of 0.41 eV, against a bar of 0.30 and 0.82 for predicting no change", "least_change_taken_as_resolved": "0.45 eV"}}}, "warnings": ["Nothing tests how far the two crystals would react in time, or whether this interface could be grown. Other faces, endings or oxygen contents can give very different values."], "substrate": {"formula": "Co2B", "space_group": "I4/mcm", "lattice_lengths_A": [4.914, 4.914, 4.244], "face": "(101)", "cells_in_the_ending": 1, "outer_planes_before_relaxing": "CoB, Co at 0.5 Å, CoB at 1.7 Å, Co at 2.1 Å", "on_the_relaxed_bare_face": "each element's outermost atom lies at a depth of 0.0 Å for Co and 0.3 Å for B", "bare_work_function_eV": 4.51}, "film": {"formula": "Tl", "space_group": "P6_3/mmc", "lattice_lengths_A": [3.499, 3.499, 5.533], "face": "(10-11)", "cells_in_the_ending": 1, "outer_planes_before_relaxing": "Tl, Tl at 0.4 Å, Tl at 2.7 Å", "note": "The lattice lengths are the unstrained crystal's, and the bare levels the strained film's.", "bare_work_function_eV": 3.73}, "fit": "3 cells of Tl(10-11) on 4 of Co₂B(101), with [01-1-1] along [13-1], in 63.8 Å² and 114 atoms; the film is strained by +0.8% and −4.4% in the plane and +3.4% along its normal", "values": {"work_of_separation_J_per_m2": 1.95, "shortest_distance_across_A": 2.6, "contact_potential_eV": -0.78}, "standard_errors": {}, "definitions": {"work_of_separation_J_per_m2": "The energy to part the interface into two relaxed slabs, with the film still strained.", "shortest_distance_across_A": "The shortest distance between an atom of the substrate and one of the film.", "contact_potential_eV": "The film's work function less the substrate's, on the bare faces that join."}, "search": ["the learned potential PET-MAD, with D3's dispersion, relaxed 32 placings, and has a work of separation of 2.10 J/m² for this one", "Co₂B ends, before relaxing and in one cell of its face, in CoB, Co at 0.5 Å, CoB at 1.7 Å, Co at 2.1 Å", "Tl ends, before relaxing and in one cell of its face, in Tl, Tl at 0.4 Å, Tl at 2.7 Å", "the potential has no spin, and was given Ni in place of Co", "in the search, ferromagnetic Co₂B kept its bulk's structure throughout"], "other_endings": [], "bonding": "shortest distance across 2.60 Å (Tl–B, the film's atom first); contacts within 1.17 times their covalent radii and 0.7 Å of both atoms' shortest: Tl–B 3.1 per nm² at 2.60 Å, Tl–Co 18.8 per nm² at 2.68–2.84 Å", "structure": {"cell_A": [[-1.86, 7.836, 0.0], [-8.142, 0.0, 0.0], [0.0, 0.0, 38.4]], "symbols": "Co B Co Co B Co Co B Co Co B Co Co B Co Co B Co Co B Co Co B Co Co B Co Co B Co Co B Co Co B Co Co B Co Co B Co Co B Co Co B Co Co B Co Co B Co Co B Co Co B Co Co B Co Co B Co Co B Co Co B Co Co B Co Co B Co Co B Co Co B Co Tl Tl Tl Tl Tl Tl Tl Tl Tl Tl Tl Tl Tl Tl Tl Tl Tl Tl Tl Tl Tl Tl Tl Tl Tl Tl Tl Tl Tl Tl", "substrate_atoms": 84, "positions_from_the_learned_potential_A": [[-4.96, 7.54, 7.51], [-5.03, 5.44, 7.77], [-2.99, 5.94, 8.03], [-4.1, 4.1, 9.11], [-6.13, 4.6, 9.37], [-5.1, 6.43, 9.63], [-3.1, 5.86, 10.72], [-2.06, 7.68, 10.98], [-5.2, 4.27, 11.24], [-5.2, 6.34, 12.32], [-3.17, 6.85, 12.58], [-3.24, 4.75, 12.85], [-5.31, 4.19, 13.93], [-4.27, 6.01, 14.19], [-2.24, 6.51, 14.45], [-3.34, 4.67, 15.53], [-5.38, 5.17, 15.8], [-4.34, 7.0, 16.06], [-2.34, 6.43, 17.14], [-6.48, 4.34, 17.4], [-4.45, 4.84, 17.66], [-1.99, 3.62, 7.51], [-2.06, 1.52, 7.77], [-8.17, 2.02, 8.03], [-1.13, 0.18, 9.11], [-3.17, 0.68, 9.37], [-2.13, 2.51, 9.63], [-8.27, 1.94, 10.72], [-7.24, 3.77, 10.98], [-2.24, 0.35, 11.24], [-2.24, 2.43, 12.32], [-8.34, 2.93, 12.58], [-0.27, 0.83, 12.85], [-2.34, 0.27, 13.93], [-1.31, 2.09, 14.19], [-7.41, 2.59, 14.45], [-0.38, 0.75, 15.53], [-2.41, 1.26, 15.8], [-1.38, 3.08, 16.06], [-7.52, 2.51, 17.14], [-3.52, 0.42, 17.4], [-1.48, 0.92, 17.66], [-9.03, 7.54, 7.51], [-9.1, 5.44, 7.77], [-7.06, 5.94, 8.03], [-8.17, 4.1, 9.11], [-2.06, 4.6, 9.37], [-9.17, 6.43, 9.63], [-7.17, 5.86, 10.72], [-6.13, 7.68, 10.98], [-1.13, 4.27, 11.24], [-9.27, 6.34, 12.32], [-7.24, 6.85, 12.58], [-7.31, 4.75, 12.85], [-1.24, 4.19, 13.93], [-8.34, 6.01, 14.19], [-6.31, 6.51, 14.45], [-7.41, 4.67, 15.53], [-1.31, 5.17, 15.8], [-8.41, 7.0, 16.06], [-6.41, 6.43, 17.14], [-2.41, 4.34, 17.4], [-8.52, 4.84, 17.66], [-6.06, 3.62, 7.51], [-6.13, 1.52, 7.77], [-4.1, 2.02, 8.03], [-5.2, 0.18, 9.11], [-7.24, 0.68, 9.37], [-6.2, 2.51, 9.63], [-4.2, 1.94, 10.72], [-3.17, 3.77, 10.98], [-6.31, 0.35, 11.24], [-6.31, 2.43, 12.32], [-4.27, 2.93, 12.58], [-4.34, 0.83, 12.85], [-6.41, 0.27, 13.93], [-5.38, 2.09, 14.19], [-3.34, 2.59, 14.45], [-4.45, 0.75, 15.53], [-6.48, 1.26, 15.8], [-5.45, 3.08, 16.06], [-3.45, 2.51, 17.14], [-7.59, 0.42, 17.4], [-5.55, 0.92, 17.66], [-6.41, 2.75, 30.89], [-3.83, 0.73, 30.66], [-4.25, 3.17, 28.15], [-1.63, 1.12, 27.88], [-4.17, 0.97, 25.46], [-5.47, 4.13, 25.12], [-1.87, 1.36, 22.57], [-5.54, 1.67, 22.4], [-5.84, 4.09, 19.86], [-3.7, 1.67, 19.7], [-4.31, 5.36, 30.89], [-1.74, 3.34, 30.66], [-2.15, 5.79, 28.15], [-7.68, 3.73, 27.88], [-2.07, 3.58, 25.46], [-3.38, 6.74, 25.12], [-7.89, 4.01, 22.68], [-3.44, 4.33, 22.48], [-3.82, 6.75, 19.47], [-1.66, 4.17, 19.85], [-0.36, 0.13, 30.89], [-7.78, 5.96, 30.66], [-6.34, 0.56, 28.15], [-5.59, 6.34, 27.88], [-8.12, 6.19, 25.46], [-7.57, 1.52, 25.12], [-5.8, 6.61, 22.34], [-9.49, 6.94, 22.26], [-7.88, 1.6, 19.75], [-7.81, 6.79, 19.44]], "relaxed_positions_A": [[-4.96, 7.54, 7.51], [-5.03, 5.44, 7.77], [-2.99, 5.94, 8.03], [-4.1, 4.1, 9.11], [-6.13, 4.6, 9.37], [-5.1, 6.43, 9.63], [-3.1, 5.86, 10.72], [-2.06, 7.68, 10.98], [-5.2, 4.27, 11.24], [-5.2, 6.34, 12.32], [-3.17, 6.85, 12.58], [-3.24, 4.75, 12.85], [-5.3, 4.18, 13.93], [-4.26, 6.01, 14.19], [-2.23, 6.5, 14.45], [-3.34, 4.65, 15.5], [-5.39, 5.16, 15.85], [-4.33, 6.98, 16.07], [-2.34, 6.46, 17.19], [-6.43, 4.39, 17.28], [-4.39, 4.8, 17.61], [-1.99, 3.62, 7.51], [-2.06, 1.52, 7.77], [-8.17, 2.02, 8.03], [-1.13, 0.18, 9.11], [-3.17, 0.68, 9.37], [-2.13, 2.51, 9.63], [-8.27, 1.94, 10.72], [-7.24, 3.77, 10.98], [-2.24, 0.35, 11.24], [-2.24, 2.43, 12.32], [-8.34, 2.93, 12.58], [-0.27, 0.83, 12.85], [-2.34, 0.26, 13.93], [-1.3, 2.09, 14.19], [-7.41, 2.58, 14.45], [-0.38, 0.74, 15.51], [-2.44, 1.25, 15.85], [-1.36, 3.05, 16.08], [-7.51, 2.54, 17.19], [-3.48, 0.47, 17.29], [-1.44, 0.92, 17.63], [-9.03, 7.54, 7.51], [-9.1, 5.44, 7.77], [-7.06, 5.94, 8.03], [-8.17, 4.1, 9.11], [-2.06, 4.6, 9.37], [-9.17, 6.43, 9.63], [-7.17, 5.86, 10.72], [-6.13, 7.68, 10.98], [-1.13, 4.27, 11.24], [-9.27, 6.34, 12.32], [-7.24, 6.85, 12.58], [-7.31, 4.75, 12.85], [-1.23, 4.18, 13.93], [-8.33, 6.01, 14.19], [-6.3, 6.5, 14.45], [-7.41, 4.65, 15.5], [-1.32, 5.16, 15.86], [-8.41, 6.98, 16.08], [-6.4, 6.46, 17.17], [-2.35, 4.39, 17.29], [-8.46, 4.82, 17.61], [-6.06, 3.62, 7.51], [-6.13, 1.52, 7.77], [-4.1, 2.02, 8.03], [-5.2, 0.18, 9.11], [-7.24, 0.68, 9.37], [-6.2, 2.51, 9.63], [-4.2, 1.94, 10.72], [-3.17, 3.77, 10.98], [-6.31, 0.35, 11.24], [-6.31, 2.43, 12.32], [-4.27, 2.93, 12.58], [-4.34, 0.83, 12.85], [-6.41, 0.26, 13.94], [-5.37, 2.09, 14.19], [-3.33, 2.58, 14.45], [-4.45, 0.74, 15.51], [-6.51, 1.25, 15.86], [-5.44, 3.05, 16.08], [-3.43, 2.55, 17.18], [-7.54, 0.47, 17.3], [-5.51, 0.93, 17.63], [-6.52, 2.74, 30.83], [-3.94, 0.73, 30.6], [-4.36, 3.17, 28.08], [-1.75, 1.12, 27.82], [-4.28, 0.97, 25.39], [-5.58, 4.13, 25.05], [-1.87, 1.36, 22.55], [-5.53, 1.75, 22.4], [-5.94, 4.07, 19.81], [-3.74, 1.62, 19.75], [-4.43, 5.36, 30.83], [-1.85, 3.34, 30.6], [-2.27, 5.78, 28.08], [-7.8, 3.73, 27.82], [-2.18, 3.58, 25.39], [-3.49, 6.74, 25.05], [-7.9, 4.03, 22.7], [-3.39, 4.42, 22.43], [-3.92, 6.74, 19.47], [-1.72, 4.14, 19.79], [-0.47, 0.13, 30.83], [-7.9, 5.95, 30.6], [-6.46, 0.56, 28.08], [-5.7, 6.34, 27.82], [-8.23, 6.19, 25.39], [-7.68, 1.52, 25.05], [-5.84, 6.65, 22.29], [-9.46, 6.96, 22.21], [-7.93, 1.55, 19.8], [-7.9, 6.78, 19.43]], "largest_force_eV_per_A": 0.049}, "run_times": ["structure search with the learned potential PET-MAD and D3 (114 atoms): 120 s on 16 vCPUs (Intel Xeon).", "r²SCAN+rVV10 relaxation of a slab in our DFT code, 3 runs (30 to 114 atoms): 34 to 751 s each on 16 vCPUs (AMD EPYC).", "r²SCAN+rVV10 single point of a slab in our DFT code, 3 runs (30 to 114 atoms): 16 to 1,023 s each on 16 vCPUs (AMD EPYC)."]}